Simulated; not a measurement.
{"formula": "KCeCu2P2", "space_group": "P-3m1", "property": "Bader charges", "method": {"name": "r²SCAN, with Bader's analysis of the density", "program": "our DFT code", "known_error": "In our tests on over 100 crystals, our DFT code's and VASP's mean charges of an element differed by 0.01 e in the median, and by about 0.3 e at most, in perchlorates, where our DFT code's match a calculation with all the electrons."}, "notes": ["A Bader charge is not an oxidation state: in a salt it's usually smaller, and in an alloy it also counts how the atoms share the space.", "Our own script averages the atoms' charges, and gives any maximum of the density on a bond between two like atoms of a non-metal or metalloid to those atoms.", "Electrons between the atoms, as in an electride, count as an atom's unless the density has a maximum there.", "The remaining notes are on the crystal's structure and ground state.", "r²SCAN leaves the 4f electron of trivalent Ce at the Fermi level, which can make an insulator a metal. A partly filled 4f shell has several states in r²SCAN, and a calculation can end in one that is up to 0.1 eV per atom above the lowest.", "r²SCAN can give a metal moments that are too large, or that the real one lacks, and can choose the wrong order."], "caution": "The crystal's structure or ground state is in some doubt; see the notes after the results.", "structure": {"cell": {"a": 4.055, "c": 8.856}, "sites": [["K", "1a", 0, 0, 0], ["Ce", "1b", 0, 0, 0.5], ["Cu", "2d", "1/3", "2/3", 0.2762], ["P", "2d", "1/3", "2/3", 0.7135]], "relaxed_in": "r²SCAN", "starting_structure": "a calculated one from the Alexandria database"}, "values": {"mean_charges_e": {"K": 0.77, "Ce": 1.62, "Cu": 0.02, "P": -1.21}, "mean_basin_volumes_Å3": {"K": 21.2, "Ce": 19.4, "Cu": 16.8, "P": 26.0}}, "ground_state": {"method": "r²SCAN", "program": "our DFT code", "energy_above_hull_meV_per_atom": 0, "magnetic_order": "ferromagnetic", "kind_of_order_is_decided_in_this_method": false}, "notes_on_the_results": {"notes": ["The remaining notes are on the crystal's structure and ground state.", "The magnetic order is undecided, since the lowest states are too close to rank with confidence."]}, "run_times": {"this_property": ["Our DFT code, r²SCAN single point with Bader charges (6 atoms, 882 k-points, spin-polarised): 2.6 min on 4 vCPUs (Intel Xeon)."]}}